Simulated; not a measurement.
{"formula": "Ag2CuZnCl6", "space_group": "P1", "property": "band gap", "method": {"name": "HSE06, without phonons or spin–orbit coupling", "program": "dft", "known_error": "In our tests on 44 magnetic insulators of 3d metals, HSE06 missed the measured gap, mostly an edge of absorption, by 0.7 eV on average, and was usually too wide."}, "notes": ["The least direct gap is taken within one spin.", "HSE06's band edges were sought on its k-mesh, at points where the ground state's bands lie at or near their edges, and where its own levels pointed to a narrower gap. So a place that symmetry doesn't fix is usually taken from those bands, and is only rough.", "Coordinates of k are in the reciprocal axes of the conventional cell.", "The remaining notes are on the crystal's structure and ground state.", "r²SCAN binds monovalent Cu in halides too weakly against divalent Cu and the metal, by 0.3 to 0.5 eV for each Cu atom in our tests against measurement. So it makes the real CuCl, CuBr and CuI unstable, and halides with less Cu too stable.", "r²SCAN can choose the wrong magnetic order, or give one to a crystal that really has none."], "caution": "The crystal's structure or ground state is in some doubt; see the notes after the results.", "values": {"band_gap_eV": 1.6, "gap_type": "indirect", "valence_top_at": "Γ", "conduction_bottom_at": "zone-boundary point k = (0, 0.5, −0.5)", "least_direct_gap_eV": 1.69, "least_direct_gap_at": "near k = (0, 0.29, −0.1)", "sizes_of_the_largest_moments_within_atomic_spheres_μB": {"Cu": 0.64}}, "structure": {"cell": {"a": 6.479, "b": 6.61, "c": 7.04, "alpha": 111.03, "beta": 91.58, "gamma": 119.95}, "sites": [["Ag", "1a", 0, 0, 0], ["Ag", "1a", 0.5952, 1.0952, 0.5537], ["Cu", "1a", 0.257, 0.5804, 0.8649], ["Zn", "1a", 0.6963, 0.4762, 0.1535], ["Cl", "1a", 0.0556, 0.4827, 0.1212], ["Cl", "1a", 0.4002, 0.3182, 0.8438], ["Cl", "1a", 0.4406, 0.1804, 0.2607], ["Cl", "1a", 0.569, 0.8374, 0.7622], ["Cl", "1a", 0.8242, 0.8945, 0.3173], ["Cl", "1a", 0.9749, 0.5977, 0.6994]], "relaxed_in": "r²SCAN", "starting_structure": "a calculated one from the Alexandria database"}, "ground_state": {"method": "r²SCAN", "program": "dft", "energy_above_hull_meV_per_atom": 48, "band_gap_eV": 0.31, "magnetic_order": "ferromagnetic", "kind_of_order_is_decided_in_this_method": false}, "notes_on_the_results": {"notes": ["Both edges belong to the minority spin.", "The remaining notes are on the crystal's structure and ground state.", "The crystal's relaxation moved far from the starting structure.", "The magnetic order is undecided, since the lowest states are too close to rank with confidence."]}, "run_times": {"this_property": ["HSE06 single point with band energies (10 atoms, 48 k-points, bands at 7 k-points, spin-polarised): 75 s on 16 vCPUs (Intel Xeon)."]}}